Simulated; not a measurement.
{"formula": "SrLuCuSeS2", "space_group": "Cmcm", "property": "spin–orbit splittings at the band edges", "method": {"name": "r²SCAN with spin–orbit coupling", "program": "dft", "known_error": "In our tests on 11 semiconductors with no atom heavier than tellurium, r²SCAN's split-off energies were typically 5% under the measured ones (in Carrier and Wei, arXiv:cond-mat/0403409), while its gaps are usually too narrow, and its spin splittings have had only one test against measurement (Sakano et al., arXiv:1205.3005)."}, "notes": ["The bands, and so the gap, were made self-consistent with spin–orbit coupling, with no atom moved.", "The crystal has an inversion, which with time reversal keeps every level twofold, so no band's spins are split.", "Coordinates of k are in the reciprocal axes of the conventional cell.", "The remaining notes are on the crystal's structure and ground state.", "r²SCAN puts Cu's and Ag's filled d levels too high, so such a compound's gap is typically 0.6 to 1.1 eV too narrow, and can close."], "structure": {"cell": {"a": 3.928, "b": 13.254, "c": 10.308}, "sites": [["Sr", "4c", 0, 0.238, 0.25], ["Lu", "4a", 0, 0, 0], ["Cu", "4c", 0, 0.5286, 0.25], ["Se", "4c", 0, 0.9164, 0.25], ["S", "8f", 0, 0.3702, 0.5683]], "relaxed_in": "r²SCAN", "starting_structure": "a calculated one from the Open Quantum Materials Database"}, "values": {"r²SCAN_gap_without_the_coupling_eV": 1.49, "r²SCAN_gap_with_the_coupling_eV": 1.47, "valence_top_at": "Γ", "conduction_bottom_at": "zone-boundary point k = (0, 1, 0)", "valence_spin_splitting_meV": 0, "valence_spin_splitting_coefficient_α_eV_Å": 0, "conduction_spin_splitting_meV": 0, "conduction_spin_splitting_coefficient_α_eV_Å": 0}, "ground_state": {"method": "r²SCAN", "program": "dft", "energy_above_hull_meV_per_atom": 19, "magnetic_order": "none"}, "notes_on_the_results": {"notes": ["Without the coupling, neither edge is a threefold level that lies clear of the other bands, so no split-off energy is given."]}, "run_times": {"this_property": ["r²SCAN+SOC single point with band energies (12 atoms, 48 k-points, with a search for the band edges over many further k-points): 30 s on 16 vCPUs (Intel Xeon)."]}}